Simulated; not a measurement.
{"formula": "BaBiSbO6", "space_group": "P-31c", "property": "relaxed structure and formation energy", "method": {"name": "r²SCAN", "program": "dft", "known_error": "On oxides and halides in our tests, it missed measured formation enthalpies by 0.07 eV per atom and volumes by 1% on average. Its competing phases and elements may have used any of our builds. Put on one zero, their energies agreed within 0.13 meV per atom in nine of ten, but about one magnetic run in fifty ended in another state."}, "notes": ["A learned potential took the relaxation's first steps, and DFT finished it. No distortion of lower symmetry was looked for, except any that an order of spins or orbitals brings, so the crystal may be unstable against one.", "The values with spin–orbit coupling rest on a further run, with no atom moved. All the others leave it out. In our tests on four compounds of Pb, formation energies lay 0.12 eV per atom below measured enthalpies on average without the coupling, and 0.03 below with it.", "The hull is built from a list of measured and predicted phases of these elements, in the same method. Most of those were relaxed by a learned potential and then loosely by DFT, which in a few left the potential's cell as it was.", "Without spin–orbit coupling, which lowers free atoms of Tl, Pb, Bi and Po, the cohesive energy is too high.", "The formation energy is relative to bcc Ba, rhombohedral Bi, rhombohedral Sb and O₂ molecules.", "Our list of phases has no other structure of this formula, so none was compared.", "The gap in r²SCAN is typically 20 to 30% too narrow, by our tests."], "values": {"formation_energy_eV_per_atom": -1.783, "energy_above_hull_meV_per_atom": 3, "cohesive_energy_eV_per_atom": 4.44, "band_gap_eV": 2.37, "gap_is_direct": false, "least_direct_gap_eV": 2.45, "density_g_per_cm3": 6.25, "volume_Å3_per_atom": 16.65, "magnetic_order": "none", "formation_energy_with_spin_orbit_eV_per_atom": -1.728, "band_gap_with_spin_orbit_eV": 2.4, "least_direct_gap_with_spin_orbit_eV": 2.46, "dimensions_of_bonding": 3, "is_polar": false, "nearest_neighbours_Å": {"Sb–O": 2.0, "Bi–O": 2.11, "Ba–O": 2.72}, "neighbours": {"Ba": "6 O at 2.72 Å [BaO₆ octahedron, angles 83 to 97°]", "Bi": "6 O at 2.11 Å [BiO₆ octahedron, angles 77 to 98°]", "Sb": "6 O at 2.00 Å [SbO₆ octahedron, angles 82 to 98°]", "O": "1 Sb at 2.00 Å, 1 Bi at 2.11 Å (Sb–O–Bi 100°) and 1 Ba at 2.72 Å"}, "shortest_distances_of_other_pairs_Å": {"Bi–Sb": 3.16}, "lowest_mixture_of_other_formulas": [{"formula": "BaBi2O6", "space_group": "P-31m", "share_of_atoms": 0.5, "formation_energy_eV_per_atom": -1.497, "structure_is_by_analogy": true}, {"formula": "BaSb2O6", "space_group": "P-31m", "share_of_atoms": 0.5, "formation_energy_eV_per_atom": -2.075, "structure_is_from": "the Materials Project"}], "energy_above_that_mixture_meV_per_atom": 3}, "structure": {"cell": {"a": 5.469, "c": 11.574}, "sites": [["Ba", "2b", 0, 0, 0], ["Bi", "2c", "1/3", "2/3", 0.25], ["Sb", "2d", "2/3", "1/3", 0.25], ["O", "12i", 0.0149, 0.39, 0.6507]], "relaxed_in": "r²SCAN", "before_relaxation": {"source": "a calculated one from the Alexandria database", "space_group": "P-31c", "cell": {"a": 5.549, "c": 11.702}, "sites": [["Ba", "2b", 0, 0, 0], ["Bi", "2c", "1/3", "2/3", 0.25], ["Sb", "2d", "2/3", "1/3", 0.25], ["O", "12i", 0.0164, 0.3913, 0.6497]]}}, "notes_on_the_results": {"notes": ["Through its 6 O, Ba shares corners with 6 Bi and 6 Sb. Through its 6 O, Bi shares edges with 3 Sb, and corners with 6 Ba. Through its 6 O, Sb shares edges with 3 Bi, and corners with 6 Ba.", "The relaxed crystal is itself among the listed phases, one from Alexandria.", "No moments survive from a start with parallel spins.", "The band gap is indirect, from a point near k = (0.66, −0.32, 0.46) to Γ. The least direct gap lies at Γ. Here k is in the reciprocal axes of the conventional cell."]}, "run_times": {"relaxation_and_ground_state": ["The learned potential PET-MAD, first guess at the structure, which DFT may not use (18 atoms): 12 s on 4 vCPUs (AMD EPYC).", "r²SCAN single point, 3 runs (18 atoms): from 12 s (32 k-points) to 21 s (48 k-points, spin-polarised) on 4 vCPUs (AMD EPYC), summing to 52 s.", "r²SCAN relaxation (18 atoms, 48 k-points, 4 steps): 14 s on 4 vCPUs (AMD EPYC).", "r²SCAN single point with band energies (18 atoms, 48 k-points, bands at 36 k-points): 10 s on 16 vCPUs (AMD EPYC).", "r²SCAN single point with band energies, 2 runs (18 atoms, 48 k-points): 12 s (bands at 21 k-points) and 14 s (bands at 15 k-points) on 4 vCPUs (AMD EPYC).", "r²SCAN+SOC single point with band energies (18 atoms, 32 k-points, bands at 10 k-points): 10 s on 16 vCPUs (AMD EPYC).", "Together these used 12 vCPU-minutes."]}}